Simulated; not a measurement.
{"formula": "LiMo2O4", "space_group": "C2/c", "property": "effective masses", "method": {"name": "r²SCAN+U without spin–orbit coupling or phonons, as the bare bands' conductivity masses, averaged over each edge's carriers at 300 K", "program": "Our DFT code and BoltzTraP2 26.3.1"}, "notes": ["A carrier's mass is the harmonic mean over directions.", "The distance to the next band is the least at one k-point, among the states within 0.1 eV of the edge.", "The moments are held in their order, which a real crystal may have lost at 300 K. Another order, even of nearly the same energy, can halve or double a heavy mass.", "Values are capped at 50 mₑ. A heavier mass is only rough, and the interpolation's noise can make it far too light.", "These masses can depend strongly on the U, and with the same U two codes differed by a quarter in one of our tests. Real carriers in such a crystal may hop as small polarons, which are left out.", "The remaining notes are on the crystal's structure and ground state.", "In r²SCAN+U, our DFT code puts Mo₂O₃, of which our lists have no measured sample, 0.2 eV per Mo below a mixture of Mo and MoO₂, with the metal at its fitted energy. VASP, whose U acts on other orbitals, puts it 0.1 eV above. So the energy of a reaction in which trivalent Mo changes its valence is unsure by a few tenths of an eV per Mo, which can bear on the energy above the hull.", "The gap in r²SCAN+U may be too narrow, but a U on Mo or W can also open a gap in a crystal that is really a metal.", "r²SCAN+U can choose the wrong magnetic order, or give one to a crystal that really has none."], "caution": "Some of these results are doubtful; see the notes after them.", "values": {"electron_mass_mₑ": 15, "electron_masses_by_direction_mₑ": {"at 6° from a": 7.1, "at 6° from the normal to the ab plane": 19, "along b": "over 50"}, "electron_density_of_states_mass_mₑ": 13, "effective_density_of_conduction_states_at_300_K_per_cm3": 1.1e+21, "distance_to_the_next_conduction_band_of_its_spin_eV": 0.0, "hole_mass_mₑ": 4.2, "hole_masses_by_direction_mₑ": {"at 13° from the normal to the bc plane": 2.4, "at 13° from c": 3.5, "along b": 42}, "hole_density_of_states_mass_mₑ": 6.7, "effective_density_of_valence_states_at_300_K_per_cm3": 4.3e+20, "distance_to_the_next_valence_band_of_its_spin_eV": 0.0}, "structure": {"cell": {"a": 8.701, "b": 8.674, "c": 6.09, "beta": 133.53}, "sites": [["Li", "4e", 0, 0.381, 0.25], ["Mo", "4a", 0, 0, 0], ["Mo", "4c", 0.25, 0.25, 0], ["O", "8f", -0.0062, 0.2458, 0.5221], ["O", "8f", 0.2354, 0.0169, 0.9814]], "relaxed_in": "r²SCAN+U (U = 2.7 eV on Mo)", "starting_structure": "a calculated one from the Materials Project"}, "ground_state": {"method": "r²SCAN+U", "program": "our DFT code", "energy_above_hull_meV_per_atom": 33, "magnetic_order": "antiferromagnetic"}, "notes_on_the_results": {"notes": ["Electrons: 7.06 mₑ at 6° from a, 18.7 at 6° from the normal to the ab plane and 120 along b, with a harmonic mean of 14.7. Their density-of-states mass, with all bands and valleys, is 12.6 mₑ. At the edge's own wavevector, the next band of its spin lies 0.33 eV higher. Among the states within 0.1 eV of the edge, that vertical distance falls to zero.", "The magnetic cell is twice as large as the crystal's primitive cell. That folds the bands, so the next band can be the same one, brought from another wavevector.", "The remaining notes are on the crystal's structure and ground state.", "The crystal's structure is within 0.1 Å of space group Imma.", "Another structure of this formula, one built by analogy with a form of LiCr₂O₄, in space group Pnma, lies 19 meV per atom below the crystal.", "In its magnetic order, a distortion shifts atoms by up to 0.05 Å, which is averaged out in the structure that is given.", "A U works against bonds between atoms of Mo or W, and favours moments in their place. In this crystal, atoms of Mo or W have moments, and their polyhedra share edges or faces. Not all such neighbours really bond. But if these do, their moments, their couplings and the gap may be false, and a form with shorter bonds may be more stable. An oxide may also seem much more stable than it is: of 36 with such moments, the U lowered the energy above the hull in 28, and by over 100 meV per atom in 11."], "on_the_method": {"known_error": "We have no test on magnets or on bands as narrow as its electrons' and holes', whose masses depend strongly on the functional and the U, and whose real carriers often hop as small polarons."}}, "run_times": {"this_property": ["Our DFT code, r²SCAN+U single point with band energies, 6 runs (28 atoms, 108 k-points, spin-polarised): from 29 s (bands at 1 k-point) to 7.8 min (bands at 320 k-points) on 16 vCPUs (Intel Xeon), summing to 20 min.", "BoltzTraP2, band interpolation and Boltzmann transport (28 atoms, 16 bands, 550 irreducible k-points): 7 s on 4 vCPUs (AMD EPYC).", "Together these used 5.3 vCPU-hours."]}}